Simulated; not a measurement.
{"material": "amorphous Al₀.₇Ge₀.₃O₁.₆₅ on 4H-SiC", "family": "amorphous insulators on GaN and silicon carbide", "design": {"channel": "4H-SiC", "host": "Al", "guest": "Ge", "share": 0.3, "nitrogen": 0}, "what": "one cell of amorphous Al₀.₇Ge₀.₃O₁.₆₅", "formula": "Al32Ge14O76", "method": "Quenched from the melt with the learned potential PET-MAD, which also gave the vibrations, and relaxed with its cell in r²SCAN (our DFT code). The gap with vibrations is from one snapshot, so its difference from the gap at rest is noisy. A gap is at Γ. It passes over one filled level for every 20 anions, and up to as many empty ones that are spread over fewer than ten atoms. Our DFT code is version 0.2.0, and VASP is version 6.6.1, in our patched build r10. PET-MAD gives forces in two ways, as the gradient of its energy and by a quicker direct prediction, which needn't agree with it. This cell was quenched with the gradient, and the glasses in the method's own check against measurements with the direct forces. The optical permittivity is from r²SCAN in VASP.", "check_against_measurements": {"summary": "Barriers for holes were compared with 18 photoemission values from three groups, mostly of simple oxides on GaN. A change of insulator within one group's values was 0.63 eV off, against 1.03 eV for predicting no change, but among the metal oxides alone it was hardly better than predicting no change. Barriers for electrons failed the same check (1.6 eV off, no better than no change), and oxynitrides, the interface's own dipole and the other properties are unchecked.", "properties": {"barrier for holes": {"bar": "missed, with an error in a change of 0.63 eV, where 0.5 was allowed and predicting no change gives 1.03", "least_change_taken_as_resolved": "0.65 eV"}}, "failed": {"barrier for electrons": "an error in a change of 1.63 eV, against a bar of 0.50 and 1.60 for predicting no change"}}, "known_limit": "Against 12 measured cases on GaN and SiC, ten of this method's conduction edges were within about 0.8 eV, as often high as low. MgO's was about 3 eV too low, and that of an oxide of Al and Ti 1.5 eV too high. So a change in the barrier for electrons between insulators was no better than predicting none.", "caveats": ["By our own rule, a cell is partly crystallised if its cations' strongest Bragg peak is over half a perfect crystal's. Glassy ones have 0.15 to 0.4 of it, and some lie between.", "The hybrid's gaps of these glasses can miss those of real films by about 2 eV either way. Silica's is 9.9 eV against a measured 8.9 (Afanas'ev and Stesmans, 2000), and MgO's barriers on GaN are 2.3 eV for holes and 0.1 for electrons, against a measured 1.2 and 2.8 (Supardan and colleagues, 2019)."], "quench_ps": 14.1, "partly_crystallised": false, "density_g_cm3": 3.158, "optical_permittivity_zz": 2.553, "gap_ev": {"r2scan": 3.96, "hse06": 5.114, "dielectric_dependent_pbe0": 7.34, "dielectric_dependent_pbe0_with_vibrations": 6.964}, "cations": {"Al": {"anions_around": 4.344, "median_bond_angstrom": 1.795}, "Ge": {"anions_around": 4.357, "median_bond_angstrom": 1.763}}, "largest_force_left_ev_angstrom": 0.023, "structure_from_learned_potential": {"lattice_angstrom": [[11.582, 0.0, 0.0], [0.0, 11.582, 0.0], [0.0, 0.0, 11.582]], "sites_fractional": [["O", 0.0973, 0.8591, 0.8318], ["O", 0.7927, 0.7807, 0.4196], ["O", 0.4208, 0.5621, 0.4237], ["Ge", 0.3656, 0.5817, 0.577], ["Ge", 0.8373, 0.8335, 0.0501], ["Al", 0.7665, 0.4636, 0.6613], ["Al", 0.0855, 0.7448, 0.9416], ["O", 0.4008, 0.4509, 0.6427], ["O", 0.3356, 0.0726, 0.3891], ["O", 0.1684, 0.9047, 0.047], ["Al", 0.7214, 0.7107, 0.2846], ["Al", 0.3246, 0.1504, 0.8527], ["Ge", 0.703, 0.8976, 0.4607], ["Ge", 0.6048, 0.5591, 0.9042], ["O", 0.7194, 0.8893, 0.9806], ["O", 0.914, 0.7543, 0.9427], ["Al", 0.3442, 0.6391, 0.8616], ["O", 0.2427, 0.4862, 0.263], ["Al", 0.0864, 0.5724, 0.5374], ["O", 0.8752, 0.371, 0.6021], ["O", 0.878, 0.7688, 0.6666], ["Al", 0.765, 0.107, 0.3629], ["Al", 0.0897, 0.2058, 0.8522], ["O", 0.1113, 0.285, 0.268], ["Al", 0.0547, 0.0105, 0.105], ["Al", 0.3703, 0.573, 0.279], ["Al", 0.9408, 0.5136, 0.3621], ["Ge", 0.5447, 0.9167, 0.2356], ["O", 0.5459, 0.4195, 0.8611], ["O", 0.5955, 0.6958, 0.3903], ["O", 0.9108, 0.1584, 0.3734], ["O", 0.5015, 0.6587, 0.589], ["Al", 0.834, 0.1884, 0.1018], ["O", 0.4133, 0.8876, 0.0964], ["O", 0.9516, 0.6147, 0.4796], ["O", 0.4794, 0.2305, 0.5443], ["O", 0.5648, 0.2919, 0.0683], ["Al", 0.9818, 0.3804, 0.7198], ["O", 0.2932, 0.3204, 0.4361], ["O", 0.3741, 0.3967, 0.0255], ["O", 0.2491, 0.5097, 0.867], ["O", 0.7828, 0.5694, 0.311], ["Al", 0.2866, 0.7974, 0.083], ["Al", 0.4678, 0.2989, 0.9519], ["Al", 0.8701, 0.2644, 0.4896], ["Al", 0.8372, 0.6911, 0.5456], ["O", 0.4838, 0.6455, 0.9013], ["Ge", 0.1763, 0.9754, 0.8928], ["O", 0.7286, 0.5841, 0.5714], ["O", 0.8723, 0.3311, 0.0974], ["O", 0.103, 0.7405, 0.6143], ["O", 0.7586, 0.0164, 0.7617], ["O", 0.1276, 0.108, 0.4902], ["O", 0.2564, 0.7298, 0.9467], ["Al", 0.6083, 0.3023, 0.5178], ["O", 0.0906, 0.4858, 0.6637], ["Al", 0.8487, 0.0315, 0.646], ["Al", 0.5908, 0.2031, 0.1975], ["Ge", 0.2373, 0.4005, 0.9724], ["O", 0.5893, 0.8727, 0.5519], ["O", 0.7762, 0.1313, 0.9755], ["O", 0.3959, 0.1606, 0.9971], ["O", 0.0776, 0.0793, 0.9557], ["O", 0.5352, 0.0506, 0.1529], ["O", 0.1226, 0.4462, 0.0607], ["Al", 0.8785, 0.6131, 0.863], ["O", 0.22, 0.2657, 0.905], ["O", 0.7349, 0.1521, 0.2172], ["O", 0.4955, 0.23, 0.3104], ["O", 0.9377, 0.9185, 0.1139], ["O", 0.355, 0.8151, 0.5449], ["O", 0.9697, 0.1341, 0.1417], ["Ge", 0.3954, 0.2087, 0.419], ["O", 0.7198, 0.2214, 0.4592], ["O", 0.7214, 0.6182, 0.8354], ["O", 0.2841, 0.6767, 0.1856], ["Al", 0.0125, 0.83, 0.6973], ["Al", 0.732, 0.4293, 0.3387], ["O", 0.9953, 0.9796, 0.6657], ["O", 0.3322, 0.9906, 0.8963], ["Al", 0.9386, 0.6268, 0.1168], ["O", 0.6378, 0.3678, 0.6571], ["O", 0.4861, 0.525, 0.2023], ["O", 0.2925, 0.6445, 0.715], ["O", 0.0691, 0.2474, 0.7045], ["O", 0.7955, 0.0033, 0.5056], ["Al", 0.0566, 0.119, 0.6206], ["Al", 0.4947, 0.366, 0.7219], ["O", 0.6562, 0.5264, 0.0427], ["Ge", 0.452, 0.0162, 0.0137], ["Al", 0.1582, 0.5764, 0.7602], ["Al", 0.0248, 0.1661, 0.2771], ["Al", 0.215, 0.7774, 0.518], ["O", 0.0792, 0.6822, 0.0814], ["O", 0.9088, 0.1603, 0.597], ["O", 0.6204, 0.4344, 0.4419], ["Ge", 0.485, 0.7908, 0.4752], ["Al", 0.9666, 0.4005, 0.0117], ["O", 0.8675, 0.3813, 0.3812], ["O", 0.1935, 0.0905, 0.7776], ["Al", 0.1538, 0.5741, 0.1665], ["O", 0.0102, 0.5564, 0.2335], ["O", 0.8763, 0.4911, 0.7663], ["O", 0.1681, 0.8718, 0.4128], ["O", 0.9067, 0.5387, 0.9988], ["O", 0.6639, 0.3593, 0.2297], ["Al", 0.5878, 0.577, 0.4871], ["Ge", 0.7097, 0.0205, 0.9025], ["O", 0.5575, 0.0271, 0.9044], ["O", 0.1215, 0.0434, 0.257], ["O", 0.657, 0.9874, 0.3441], ["Ge", 0.1944, 0.0161, 0.3916], ["O", 0.8269, 0.7205, 0.1571], ["O", 0.6442, 0.8134, 0.1983], ["Ge", 0.1831, 0.3782, 0.3544], ["Ge", 0.5793, 0.4359, 0.1325], ["O", 0.4478, 0.8651, 0.3399], ["O", 0.0789, 0.4552, 0.4323], ["O", 0.4306, 0.2508, 0.803], ["O", 0.0019, 0.3334, 0.8797], ["O", 0.2295, 0.6194, 0.4992], ["O", 0.0459, 0.6402, 0.8345]]}, "structure_after_r2scan": {"lattice_angstrom": [[11.615, -0.204, 0.137], [-0.204, 11.556, 0.326], [0.137, 0.326, 12.144]], "sites_fractional": [["O", 0.083, 0.867, 0.8383], ["O", 0.8094, 0.7862, 0.4202], ["O", 0.3712, 0.6748, 0.3479], ["Ge", 0.3739, 0.6028, 0.6085], ["Ge", 0.8183, 0.8113, 0.0401], ["Al", 0.7711, 0.4603, 0.6582], ["Al", 0.066, 0.7385, 0.9327], ["O", 0.4008, 0.4712, 0.6823], ["O", 0.3407, 0.076, 0.4054], ["O", 0.1557, 0.9142, 0.0419], ["Al", 0.7464, 0.7174, 0.2865], ["Al", 0.3229, 0.162, 0.862], ["Ge", 0.7073, 0.8858, 0.4738], ["Ge", 0.5961, 0.5704, 0.9054], ["O", 0.7022, 0.8705, 0.9756], ["O", 0.8978, 0.7414, 0.9373], ["Al", 0.332, 0.6491, 0.8656], ["O", 0.2305, 0.4905, 0.2476], ["Al", 0.1012, 0.5301, 0.5332], ["O", 0.8771, 0.3689, 0.605], ["O", 0.8968, 0.7656, 0.6493], ["Al", 0.7545, 0.133, 0.3607], ["Al", 0.0862, 0.2096, 0.8497], ["O", 0.1068, 0.2742, 0.2654], ["Al", 0.0295, 0.0014, 0.0782], ["Al", 0.3559, 0.5897, 0.2406], ["Al", 0.9561, 0.5152, 0.3628], ["Ge", 0.5863, 0.9347, 0.2502], ["O", 0.558, 0.424, 0.8692], ["O", 0.6138, 0.6697, 0.3548], ["O", 0.9027, 0.1581, 0.3763], ["O", 0.4941, 0.5967, 0.5203], ["Al", 0.8382, 0.1731, 0.1135], ["O", 0.3972, 0.8861, 0.0794], ["O", 0.9833, 0.6092, 0.4782], ["O", 0.4762, 0.2414, 0.5321], ["O", 0.5586, 0.3066, 0.0814], ["Al", 0.9747, 0.3806, 0.7275], ["O", 0.3086, 0.3282, 0.4029], ["O", 0.3687, 0.4064, 0.0084], ["O", 0.23, 0.5255, 0.862], ["O", 0.8129, 0.5809, 0.3333], ["Al", 0.2701, 0.8045, 0.0608], ["Al", 0.4704, 0.3084, 0.9601], ["Al", 0.8697, 0.2646, 0.4945], ["Al", 0.8684, 0.6922, 0.5337], ["O", 0.4747, 0.6505, 0.8898], ["Ge", 0.1675, 0.9822, 0.8916], ["O", 0.751, 0.5866, 0.5681], ["O", 0.896, 0.3082, 0.0973], ["O", 0.1239, 0.743, 0.6516], ["O", 0.7756, 0.0345, 0.792], ["O", 0.1411, 0.1264, 0.5164], ["O", 0.2398, 0.7435, 0.9322], ["Al", 0.6099, 0.3087, 0.5235], ["O", 0.0854, 0.4871, 0.6727], ["Al", 0.8431, 0.0273, 0.6653], ["Al", 0.5813, 0.1944, 0.1867], ["Ge", 0.2328, 0.4079, 0.9583], ["O", 0.5882, 0.8042, 0.515], ["O", 0.7692, 0.1114, 0.0059], ["O", 0.3995, 0.164, 0.0032], ["O", 0.0588, 0.0818, 0.9477], ["O", 0.5434, 0.0465, 0.1519], ["O", 0.1197, 0.4418, 0.0509], ["Al", 0.8697, 0.6016, 0.8636], ["O", 0.216, 0.2699, 0.9045], ["O", 0.7271, 0.169, 0.221], ["O", 0.511, 0.2245, 0.3069], ["O", 0.9208, 0.9007, 0.0895], ["O", 0.3782, 0.7647, 0.5454], ["O", 0.9655, 0.1023, 0.1612], ["Ge", 0.4049, 0.2134, 0.4111], ["O", 0.7181, 0.2233, 0.4696], ["O", 0.719, 0.623, 0.838], ["O", 0.2711, 0.6691, 0.14], ["Al", 0.0176, 0.8342, 0.7006], ["Al", 0.7475, 0.4389, 0.3355], ["O", 0.992, 0.9834, 0.677], ["O", 0.3245, 0.0045, 0.9], ["Al", 0.926, 0.6053, 0.1107], ["O", 0.6336, 0.3751, 0.6554], ["O", 0.4644, 0.4977, 0.2139], ["O", 0.3013, 0.6654, 0.7248], ["O", 0.0507, 0.2456, 0.7112], ["O", 0.7569, 0.9729, 0.5683], ["Al", 0.0484, 0.1249, 0.6274], ["Al", 0.5014, 0.3818, 0.7386], ["O", 0.6268, 0.5557, 0.045], ["Ge", 0.4449, 0.0155, 0.0118], ["Al", 0.1462, 0.6068, 0.7433], ["Al", 0.0232, 0.1474, 0.2861], ["Al", 0.228, 0.7667, 0.5434], ["O", 0.0618, 0.673, 0.0673], ["O", 0.9031, 0.1521, 0.5914], ["O", 0.6393, 0.4351, 0.4384], ["Ge", 0.4769, 0.7474, 0.4217], ["Al", 0.9713, 0.3931, 0.0051], ["O", 0.8744, 0.3821, 0.3869], ["O", 0.1918, 0.1035, 0.7868], ["Al", 0.1436, 0.5664, 0.1458], ["O", 0.0057, 0.5429, 0.2235], ["O", 0.864, 0.4825, 0.7687], ["O", 0.1803, 0.8856, 0.4738], ["O", 0.8958, 0.5221, 0.9964], ["O", 0.6939, 0.4054, 0.2138], ["Al", 0.633, 0.58, 0.4756], ["Ge", 0.7073, 0.0157, 0.9189], ["O", 0.5575, 0.0323, 0.9127], ["O", 0.1179, 0.0356, 0.3061], ["O", 0.6774, 0.996, 0.3646], ["Ge", 0.1958, 0.028, 0.4258], ["O", 0.814, 0.6951, 0.1469], ["O", 0.692, 0.8443, 0.2105], ["Ge", 0.187, 0.3691, 0.3348], ["Ge", 0.5772, 0.4492, 0.1416], ["O", 0.4733, 0.8782, 0.3301], ["O", 0.0899, 0.4374, 0.4247], ["O", 0.4356, 0.2607, 0.8153], ["O", 0.0033, 0.3368, 0.8773], ["O", 0.2354, 0.6028, 0.5325], ["O", 0.0304, 0.6389, 0.8311]]}, "run_times": ["r²SCAN and HSE06 on the channel's crystal in our DFT code (8 atoms): 8 s on 16 vCPUs (Intel Xeon).", "melt and quench of the insulator on the channel with PET-MAD, 10 runs (294 atoms): 776 to 1,284 s each on 16 vCPUs (AMD EPYC, Intel Xeon).", "r²SCAN relaxation of the stack in our DFT code, 10 runs (390 atoms): 145 to 446 s each on 16 vCPUs (AMD EPYC, Intel Xeon).", "melt, quench and vibrations of the glass with PET-MAD, on its energy's gradient, 6 runs (122 atoms): 2,805 to 4,140 s each on 4 vCPUs (AMD EPYC, Intel Xeon).", "r²SCAN relaxation of the glass in our DFT code, 6 runs (122 atoms): 153 to 290 s each on 16 vCPUs (AMD EPYC, Intel Xeon).", "levels of the glass in our DFT code, once with HSE06 and twice with dielectric-dependent PBE0, 6 runs (122 atoms): 245 to 768 s each on 16 vCPUs (AMD EPYC, Intel Xeon)."]}